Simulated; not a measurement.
{"formula": "Hf2ZrNiPd3As4", "space_group": "Pm", "property": "orbital make-up of the electronic states", "method": {"name": "r²SCAN, with Löwdin's projections of the states", "program": "our DFT code", "known_error": "In our tests on 61 crystals, our DFT code and VASP agreed within 0.05 eV on a centre and 1 point on a share nine times in ten, but another choice of orbitals often changes a share by 10 to 60% of itself, and typically moves a centre by 0.1 eV, or by 0.3 for an early metal's d and 0.7 for a metal's p."}, "notes": ["Our DFT code projects the states on free atoms' orbitals, made orthogonal by Löwdin's method, and our own script averages over energy, so counts and shares are approximate.", "A shell's centre is the mean energy of the middle 80% of its filled states, over all its element's atoms, and its marks are the means around their 10% and 90% points. Its count includes its share of the bonds, so a formally empty shell has one too.", "Energies are from the Fermi level, and states are counted down to −12 eV, or −17 for Hf 5d, Zr 4d, As 4s and As 4p. A shell may have gaps between its marks, so its centre is a mean and needn't be a level. Weight in a distant band can pull a mark far out, and the centre too.", "Densities of states are of both spins, and are converged to about 5%, except beside narrow peaks and in dips. Those at the Fermi level are averaged over about 0.1 eV, so beside a steep edge they take in its tail.", "The rest of the states lies in shells that aren't named, such as most elements' outer s, or in no orbital, as between the atoms. Most metals' empty p shells aren't projected on, so their neighbours' counts and shares take in part of that weight.", "These states are calculated without spin–orbit coupling, which would split Hf 5d."], "values": {"filled_shells": {"Hf 5d": {"electrons_per_atom": 3.0, "centre_eV": -3.24, "lower_mark_eV": null, "upper_mark_eV": -0.8}, "Zr 4d": {"electrons_per_atom": 3.1, "centre_eV": -3.04, "lower_mark_eV": -7.7, "upper_mark_eV": -0.8}, "Ni 3d": {"electrons_per_atom": 8.9, "centre_eV": -2.06, "lower_mark_eV": -3.8, "upper_mark_eV": -0.9}, "Pd 4d": {"electrons_per_atom": 9.2, "centre_eV": -3.9, "lower_mark_eV": -5.7, "upper_mark_eV": -1.9}, "As 4s": {"electrons_per_atom": 1.5, "centre_eV": -12.12, "lower_mark_eV": -13.1, "upper_mark_eV": -7.3}, "As 4p": {"electrons_per_atom": 3.7, "centre_eV": -4.26, "lower_mark_eV": -6.5, "upper_mark_eV": -1.3}}, "states_at_the_fermi_level_per_eV_per_atom": 0.1, "mean_states_per_eV_per_atom_in_ranges_from_the_fermi_level": {"−1.5 to 0 eV": 0.52, "−0.3 to 0 eV": 0.12, "0 to 0.3 eV": 0.2, "0 to 1.5 eV": 0.48}, "shares_at_the_fermi_level_percent": {"Hf 5d": 27, "Zr 4d": 20, "As 4p": 20, "Pd 4d": 16, "Ni 3d": 11, "As 4s": 1, "the rest": 5}, "states_at_the_fermi_level_per_eV_per_atom_of_its_element": {"Hf 5d": 0.16, "Zr 4d": 0.23, "Ni 3d": 0.13, "Pd 4d": 0.06, "As 4s": 0.004, "As 4p": 0.056}}, "structure": {"cell": {"a": 6.553, "b": 3.885, "c": 7.553, "beta": 90.31}, "sites": [["Hf", "1a", 0, 0, 0], ["Hf", "1b", 0.071, 0.5, 0.3709], ["Zr", "1a", 0.5022, 0, 0.8554], ["Ni", "1a", 0.3832, 0, 0.2298], ["Pd", "1a", 0.9145, 0, 0.6199], ["Pd", "1b", 0.1855, 0.5, 0.7433], ["Pd", "1b", 0.679, 0.5, 0.1261], ["As", "1a", 0.3214, 0, 0.5364], ["As", "1a", 0.7775, 0, 0.3117], ["As", "1b", 0.2901, 0.5, 0.0674], ["As", "1b", 0.7803, 0.5, 0.8016]], "relaxed_in": "r²SCAN", "starting_structure": "a calculated one from the Open Quantum Materials Database"}, "ground_state": {"method": "r²SCAN", "program": "our DFT code", "energy_above_hull_meV_per_atom": 21, "magnetic_order": "none"}, "notes_on_the_results": {"notes": ["Part of Hf 5d lies far down, among the s bands, which pull its lower mark down to −8.5 eV, so that isn't given as a value.", "Within 1.5 eV of the Fermi level the density of states, per eV and atom and averaged over about 0.1 eV, is highest (0.83) at the lower end of that range. Within 1.5 eV of the Fermi level it is lowest (0.091) at −0.05 eV."]}, "run_times": {"this_property": ["Our DFT code, r²SCAN single point with density of states (11 atoms, 270 k-points, 1,530-point k-mesh for the density of states): 2.6 min on 16 vCPUs (Intel Xeon)."]}}